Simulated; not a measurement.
{"formula": "Bi2O2S", "space_group": "Pnnm", "property": "barrier to an ion's migration", "of": {"ion": "O", "charge": -2, "mechanism": "vacancy", "path": "the easiest"}, "method": {"name": "r²SCAN in a supercell, on paths from nudged elastic bands in the learned potential PET-MAD", "program": "The DFT code, with UPET 0.3.1 and ASE 3.30 for the paths", "known_error": "For doubly charged ions in crystals without moments we have compared only four barriers with measurements, which plain r²SCAN missed by 0.1 to 0.3 eV, three of them too low."}, "notes": ["The barrier is the least energy, above the lowest form of one isolated vacancy, at which the hops that were found join into an endless path. The energy to make the vacancy, its binding to other defects, and zero-point motion are left out.", "The supercell has 80 atoms and repeats every 11.0 Å, with the crystal's lattice held. The vacancy is made by removing O²⁻, against a uniform background charge, so no polaron goes with it.", "The potential's own values and the size corrections come from structures that the learned potential PET-MAD relaxed and DFT didn't. The potential was trained on r²SCAN, and has no notion of charge.", "Each energy has its own size correction, for the strain between the defect and its periodic copies, which the potential finds in a cell of 320 atoms. By a sum over point charges, the charge's interaction with its copies makes the barrier too high by about 0.4 eV divided by the static permittivity, which wasn't calculated.", "Fixed settings of the search for hops, unless a run says otherwise: BFGS relaxes the defect's forms to 0.015 eV/Å or for 150 steps, whichever comes first. A band starts with 5 to 9 images between its ends, and has springs of 1 eV/Å² and the improved tangent. FIRE moves it to 0.3 eV/Å or for 25 steps, and then, with its top image climbing and looser limits for the others, to 0.04 eV/Å or for 80 steps. A band that passes a resting place is split there. A top image that hasn't settled is then moved on its own, by BFGS. A hop is given up if its ends relax to other places, if over 0.12 eV/Å is left on its top image, or if an atom jumps over 2.2 Å between images. In a larger cell BFGS relaxes each form and saddle to 0.01 eV/Å or for 110 steps, with a saddle kept from moving along its band. Any band still running 120 minutes into the search is stopped, and so is any relaxation at 180 minutes.", "Fixed settings of DFT's correction of a hop: it takes up to 10 quasi-Newton steps, which start from the potential's force constants and move no atom over 0.2 Å. They end once the next is predicted to change the energy by under 0.02 eV, or 0.06 after the last that is allowed, and that change is added. A saddle whose first forces reach 0.15 eV/Å (rms) is also tested by a step off it.", "The values leave out spin–orbit coupling.", "The remaining notes are on the crystal's structure and ground state.", "Without spin–orbit coupling, the gap in r²SCAN of a compound of Pb, Bi or Po can be far wider than the real one, as it is in PbTe and Bi₂Te₃.", "With spin–orbit coupling a gap in r²SCAN is usually too narrow, so it needn't be nearer the real one than the gap without."], "caution": "Some of these results are doubtful; see the notes after them.", "values": {"barrier_eV": 0.5, "path_crosses_the_crystal": "in the ac plane", "hops_calculated_in_DFT": [{"between": "two O sites", "length_Å": 2.75, "direction": "along ⟨101⟩", "saddle_above_the_lowest_form_eV": 0.5}], "neighbours_of_the_moving_ion": {"at_the_limiting_saddle": "2 Bi at 2.06 to 2.10 Å and 4 O at 3.01 to 3.07 Å", "nearest_other_atom_there": "Bi at 3.27 Å", "nearest_Bi_there_had_they_not_moved": "1.80 to 1.94 Å", "nearest_Bi_when_it_is_on_its_lattice_site": "4 at 2.21 to 2.44 Å"}, "size_correction_in_the_barrier_eV": -0.01, "by_the_learned_potential_alone": {"barrier_eV": 0.54, "energies_along_the_limiting_hop_without_size_correction_eV": [0.0, 0.28, 0.55, 0.27, 0.0, 0.02, 0.08, 0.28, 0.14], "limiting_hop_bows_by_Å": 0.1}}, "structure": {"cell": {"a": 3.92, "b": 11.965, "c": 3.849}, "sites": [["Bi", "4g", 0.1111, 0.3556, 0], ["O", "4g", 0.4232, 0.7486, 0], ["S", "2a", 0, 0, 0]], "relaxed_in": "r²SCAN", "starting_structure": "a calculated one from the Materials Project"}, "ground_state": {"method": "r²SCAN", "program": "dft", "energy_above_hull_meV_per_atom": 0, "magnetic_order": "none"}, "notes_on_the_results": {"notes": ["In the potential, and before any correction for the cell's size, the limiting hop has a resting place on the way, 0.55 eV below the saddle.", "On the potential's vacancy and saddle, r²SCAN found forces of 0.07 eV/Å (rms). Relaxing them in r²SCAN moved atoms by up to 0.07 Å. That took 1 step for the vacancy and 1 step for the saddle.", "No barrier is given for all three directions, since the search in the learned potential failed to reach the saddle of a hop that may decide the barrier, and a second search, in PET-OMat, gave no sound path either.", "In the supercell the potential has 0.55 eV for the saddle that limits its own easiest path, and on the same structures, with no atom moved, a second potential, PET-OMat, has 0.64 eV.", "The search follows a limited number of forms and hops, and can miss a lower path. Of 5 candidate hops, 3 were followed to a saddle."]}, "run_times": {"this_property": ["The learned potential PET-MAD, relaxations and nudged elastic bands for a vacancy's hops (79 atoms, at least 3 paths, minima and saddles relaxed again with 319 atoms): 12 min on 16 vCPUs (AMD EPYC).", "The learned potential PET-MAD, finite-difference Hessian to precondition DFT's steps, 2 runs (79 atoms): 76 to 80 s each on 4 vCPUs (AMD EPYC).", "r²SCAN single point, 4 runs (79 atoms, 1 k-point, charged cell): 50 s to 1.9 min each on 4 vCPUs, summing to 6.3 min.", "Together these used 3.9 vCPU-hours."]}}